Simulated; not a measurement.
{"property": "binding energies and charge levels of a defect pair", "host": "quartz-type GeO₂", "formula": "GeO2", "space_group": "P3_121", "defect": "a vacancy of O next to a vacancy of O", "symbol": "v_O–v_O", "method": "The defects' values and the gaps are calculated by DFT, and not measured. The main ones are the hybrid HSE06's, with PBE0's and r²SCAN's beside them where those were obtained. The program is the DFT code, a plane-wave PAW code, at 420 eV, with one mean-value k-point in each supercell. In every functional the cell is held at r²SCAN's lattice, and the host's sites and the distances between them are r²SCAN's. At each charge r²SCAN relaxed many starts in the small cell (sites, bonds made or broken, spins and random moves), and the best of those in the main cell. HSE06 then relaxed the best few at the charges that might be stable, with further starts where a carrier might settle on one atom. PBE0, whose gap is wider, relaxed HSE06's lowest states again. Charged cells have Kumagai and Oba's correction (Phys. Rev. B 89, 195205), by our own code, with the static permittivity. Band edges are the perfect crystal's in the same functional, a hybrid's from a coarse mesh plus r²SCAN's change to a fine one, and they aren't shifted to the measured gap. A hybrid's band edges have the atoms where its own relaxed perfect supercell has them. As a check of the size, r²SCAN's lowest structures were relaxed again in the large cell. There is no spin–orbit coupling, dispersion term or vibrational energy. Each run's spin is collinear and fixed. Open shells with no net spin were tried only on dangling bonds in a covalent crystal, or where some moments had turned over by themselves. Holes on separate anions were mostly tried only with parallel spins, so their net spin is undecided.", "known_error": "Against 60 measured levels of pairs, most of them in Si and none a deep one in an oxide, this method's HSE06 missed by 0.09 eV on average and by at most 0.42, so close levels or spins may be in the wrong order, and 14 of the 60 came out metastable or at or beyond a band's edge. Against 18 measured binding energies HSE06 missed by 0.21 eV on average and by at most 0.74, nearly always binding too strongly. Other functionals' values weren't checked against measurements. Levels in wide-gap oxides and nitrides are probably less sure, since they move with the share of exact exchange. The large cell moved about 95% of r²SCAN's levels and bindings by 0.09 eV or less, though it tends to move a layered host's further. Searching 61 defects again, with three times the random moves, found a lower state in HSE06 for 5 of them, by 0.2 to 0.5 eV, and at 7 of 183 stable charges.", "definitions": "The two parts are nearest neighbours of their kinds of site, and an interstitial lies beside its partner or on an atom beside it. A binding energy is the separate parts' energy less the pair's, so it's positive where they attract. At a fixed charge the parts share it in the cheapest way that their counted states allow, which may leave a hole (h⁺) or an electron (e⁻) to the crystal. At a given Fermi level each has its own stable charge, and electrons come and go at that level. A neutral defect is the lowest of its neutral state and its charged ones with their carriers given to the crystal, at the band's edge or self-trapped. Each charge has the lowest sites, shape and spin that were found for it, so a level may join states on unlike sites. Levels are thermodynamic. Stable charges, structures and unlabelled values are HSE06's. A level at or just beyond an edge is of a localised state, and may lie inside the real gap, above all where HSE06's is too narrow. Another functional's values are for the same charges, from its own valence band, and may lie outside its own gap. They're left out where no such state was obtained in it, or its lowest isn't counted. A state isn't counted if a carrier has over 30% of its weight spread on the far half of the atoms, so shallow, hydrogen-like levels are missing, and such a donor or acceptor shows as charged across the gap. Nor is one in which the host breaks down at an extreme charge, by joining its anions with more holes than the parts bring or by further atoms leaving their sites, though most that have a milder charge's shape do count, as do most pairs with v_O at +2. Such states weren't searched in full. A state's energy is its cell's less the perfect cell's, with its electrons exchanged at the valence band's top and no reservoir for its atoms. Its nearest atoms are in Å from its middle. An atom's moment is the spin in its share of the cell, which can be a neighbour's dangling bond's. A small v is a vacancy.", "notes_with_values_in_HSE06_unless_they_name_another_method": ["Some of these results are doubtful; see the notes after them."], "band_gap_eV": {"HSE06": 5.55, "PBE0": 6.29, "r2SCAN": 4.22}, "binding_energies": {"at_fixed_charge": [{"reaction": "v_O(+2) + v_O(+2) → v_O–v_O(+4)", "binding_eV": {"HSE06": 0.07, "PBE0": 0.07, "r2SCAN": 0.03, "r2SCAN_in_the_large_cell": -0.39}}, {"reaction": "v_O(0) + v_O(+2) → v_O–v_O(+2)", "binding_eV": {"HSE06": 0.56, "PBE0": 0.57, "r2SCAN": 0.54, "r2SCAN_in_the_large_cell": 0.5}}, {"reaction": "v_O(0) + v_O(0) → v_O–v_O(0)", "binding_eV": {"HSE06": 0.1, "PBE0": 0.1, "r2SCAN": 0.09, "r2SCAN_in_the_large_cell": 0.1}}, {"reaction": "v_O(0) + v_O(0) + e⁻ → v_O–v_O(-1)", "binding_eV": {"HSE06": 0.39}}, {"reaction": "v_O(0) + v_O(0) + 2 e⁻ → v_O–v_O(-2)", "binding_eV": {"HSE06": 0.46}}], "by_fermi_level_in_HSE06": [{"fermi_level": "the host's own trapped hole's", "reaction": "v_O(+2) + v_O(+2) → v_O–v_O(+4)", "binding_eV": {"HSE06": 0.07}}, {"fermi_level": "mid-gap", "reaction": "v_O(0) + v_O(0) → v_O–v_O(0)", "binding_eV": {"HSE06": 0.1}}, {"fermi_level": "the conduction band's bottom", "reaction": "v_O(0) + v_O(0) + 2 e⁻ → v_O–v_O(-2)", "binding_eV": {"HSE06": 0.46}}], "between_neutral_defects_in_HSE06": {"binding_eV": {"HSE06": 0.1}, "with_their_carriers_in_the_crystal": []}}, "stable_charges_in_HSE06": [4, 2, 0, -1, -2], "charge_transition_levels": [{"transition": "(+4/+2)", "above_valence_band_eV": {"HSE06": 2.28, "PBE0": 2.67, "r2SCAN": 1.36, "r2SCAN_in_the_large_cell": 1.14}, "below_conduction_band_in_HSE06_eV": 3.28}, {"transition": "(+2/0)", "above_valence_band_eV": {"HSE06": 2.75, "PBE0": 3.15, "r2SCAN": 1.85, "r2SCAN_in_the_large_cell": 1.79}, "below_conduction_band_in_HSE06_eV": 2.8}, {"transition": "(0/-1)", "above_valence_band_eV": {"HSE06": 5.26, "PBE0": 5.66, "r2SCAN": 4.17, "r2SCAN_in_the_large_cell": 4.2}, "below_conduction_band_in_HSE06_eV": 0.29}, {"transition": "(-1/-2)", "above_valence_band_eV": {"HSE06": 5.48, "PBE0": 5.86, "r2SCAN": 4.54, "r2SCAN_in_the_large_cell": 4.57}, "below_conduction_band_in_HSE06_eV": 0.07}], "levels_of_metastable_charges_between": [{"transition": "(+4/+3)", "above_valence_band_eV": {"HSE06": 3.08, "r2SCAN": 1.85}, "below_conduction_band_in_HSE06_eV": 2.47}, {"transition": "(+3/+2)", "above_valence_band_eV": {"HSE06": 1.47, "r2SCAN": 0.87}, "below_conduction_band_in_HSE06_eV": 4.08}, {"transition": "(+2/+1)", "above_valence_band_eV": {"HSE06": 3.35, "r2SCAN": 2.36}, "below_conduction_band_in_HSE06_eV": 2.2}, {"transition": "(+1/0)", "above_valence_band_eV": {"HSE06": 2.15, "r2SCAN": 1.33}, "below_conduction_band_in_HSE06_eV": 3.4}], "parts_alone": {"v_O": {"stable_charges_in_HSE06": [2, 0], "charge_transition_levels": [{"transition": "(+2/0)", "above_valence_band_eV": {"HSE06": 2.52, "PBE0": 2.91, "r2SCAN": 1.62, "r2SCAN_in_the_large_cell": 1.58}, "below_conduction_band_in_HSE06_eV": 3.03}], "levels_of_metastable_charges_between": [{"transition": "(+2/+1)", "above_valence_band_eV": {"HSE06": 3.21, "r2SCAN": 2.24}, "below_conduction_band_in_HSE06_eV": 2.34}, {"transition": "(+1/0)", "above_valence_band_eV": {"HSE06": 1.83, "r2SCAN": 1.0}, "below_conduction_band_in_HSE06_eV": 3.72}], "levels_at_or_just_beyond_an_edge_in_HSE06": [{"transition": "(0/-1)", "above_valence_band_eV": {"HSE06": 5.78, "PBE0": 6.18, "r2SCAN": 4.67, "r2SCAN_in_the_large_cell": 4.69}, "below_conduction_band_in_HSE06_eV": -0.23, "below_conduction_band_in_PBE0_eV": 0.12}]}}, "states": [{"method": "HSE06", "charge": 4, "stable_for_fermi_levels_eV": [0.0, 2.28], "net_spin_μB": 0, "structure": "One Ge lies between the sites, with 4 O at 1.70 to 1.92 Å. One Ge lies between the sites, with 4 O at 1.70 to 1.92 Å. One Ge lies between the sites, with 4 O at 1.70 to 1.89 Å. A 2-fold site of O is empty, 3.03 Å from the Ge, 5.74 Å from the Ge and 3.67 Å from the Ge. A 4-fold site of Ge is empty, 4.43 Å from the Ge, 4.49 Å from the Ge and 2.35 Å from the Ge. A 2-fold site of O is empty, 5.68 Å from the Ge, 3.09 Å from the Ge and 3.66 Å from the Ge. A 4-fold site of Ge is empty, 1.30 Å from the Ge and 4.44 Å from the Ge. A 4-fold site of Ge is empty, 1.36 Å from the Ge and 4.43 Å from the Ge.", "energy_eV": {"HSE06": 1125.609}, "of_which_Kumagai_Oba_correction_eV": 2.502, "nearest_atoms": ["Ge 3.14 -1.22 -2.78", "Ge -2.63 2.13 2.82", "Ge -1.39 -2.40 -0.01", "O 4.07 -1.26 -1.36", "O -1.27 -1.40 -1.38", "O -0.57 -1.78 1.34", "O -3.08 2.87 1.35", "O -1.01 2.15 3.37", "O 1.98 -2.49 -2.71", "O -3.18 0.50 2.84", "O 2.32 0.19 -3.34", "O -1.16 -4.18 -0.57", "O -3.06 -3.09 0.54", "O 4.49 -1.47 -4.12", "O -3.55 3.20 4.14"], "next_state_found": {"method": "HSE06", "higher_by_eV": {"HSE06": 1.05}, "net_spin_μB": 0, "structure": "One Ge lies between the sites, with 4 O at 1.70 to 1.93 Å. One Ge lies between the sites, with 4 O at 1.70 to 1.92 Å. One Ge lies between the sites, with 4 O at 1.70 to 1.97 Å and 1 Ge at 2.67 Å. A 2-fold site of O is empty, 3.00 Å from the Ge, 5.72 Å from the Ge and 3.78 Å from the Ge. A 4-fold site of Ge is empty, 4.40 Å from the Ge, 4.47 Å from the Ge and 2.22 Å from the Ge. A 2-fold site of O is empty, 5.65 Å from the Ge, 3.08 Å from the Ge and 3.23 Å from the Ge. A 4-fold site of Ge is empty, 1.27 Å from the Ge and 4.73 Å from the Ge. A 4-fold site of Ge is empty, 1.34 Å from the Ge and 3.86 Å from the Ge."}}, {"method": "HSE06", "charge": 3, "stable_for_fermi_levels_eV": null, "net_spin_μB": 1, "structure": "One Ge lies between the sites, with 4 O at 1.70 to 1.90 Å. One Ge lies between the sites, with 4 O at 1.70 to 1.93 Å. One Ge lies between the sites, with 3 O at 1.72 to 2.16 Å. A 2-fold site of O is empty, 3.02 Å from the Ge, 5.72 Å from the Ge and 1.71 Å from the Ge. A 4-fold site of Ge is empty, 4.41 Å from the Ge, 4.48 Å from the Ge and 1.18 Å from the Ge. A 2-fold site of O is empty, 5.66 Å from the Ge, 3.09 Å from the Ge and 2.92 Å from the Ge. A 4-fold site of Ge is empty, 1.29 Å from the Ge and 2.59 Å from the Ge. A 4-fold site of Ge is empty, 1.35 Å from the Ge and 4.27 Å from the Ge. Its largest moments, in μB, are 0.56 on Ge, 0.14 on O and 0.11 on O.", "energy_eV": {"HSE06": 1128.69}, "of_which_Kumagai_Oba_correction_eV": 1.341}, {"method": "HSE06", "charge": 2, "stable_for_fermi_levels_eV": [2.28, 2.75], "net_spin_μB": 0, "structure": "One Ge lies between the sites, with 4 O at 1.70 to 1.92 Å. One Ge lies between the sites, with 4 O at 1.70 to 1.92 Å. A 2-fold site of O is empty, 3.02 Å from the Ge and 5.74 Å from the Ge. A 2-fold site of O is empty, 5.66 Å from the Ge and 3.11 Å from the Ge. A 4-fold site of Ge is empty, 1.28 Å from the Ge. A 4-fold site of Ge is empty, 1.37 Å from the Ge.", "energy_eV": {"HSE06": 1130.159}, "of_which_Kumagai_Oba_correction_eV": 0.596, "nearest_atoms": ["Ge 2.86 -1.68 -2.78", "Ge -2.90 1.66 2.84", "Ge -0.75 -0.52 0.14", "O 3.76 -1.71 -1.35", "O -3.33 2.37 1.36", "O 1.68 -2.92 -2.72", "O -3.42 0.02 2.84", "O -1.26 1.68 3.34", "O 2.09 -0.23 -3.31", "O 4.22 -1.94 -4.11", "O -3.78 2.76 4.14"], "next_state_found": {"method": "HSE06", "higher_by_eV": {"HSE06": 0.14}, "net_spin_μB": 0, "structure": "One Ge lies between the sites, with 4 O at 1.71 to 2.01 Å and 1 Ge at 2.71 Å. One Ge lies between the sites, with 3 O at 1.72 to 1.99 Å and 1 Ge at 2.46 Å. A 4-fold site of Ge is empty, 4.23 Å from the Ge and 1.36 Å from the Ge. A 2-fold site of O is empty, 2.93 Å from the Ge and 3.03 Å from the Ge. A 2-fold site of O is empty, 5.02 Å from the Ge and 1.50 Å from the Ge. A 4-fold site of Ge is empty, 1.19 Å from the Ge and 4.48 Å from the Ge. Those two atoms are 5.53 Å apart."}}, {"method": "HSE06", "charge": 1, "stable_for_fermi_levels_eV": null, "net_spin_μB": 1, "structure": "One Ge lies between the sites, with 4 O at 1.70 to 1.92 Å. A 2-fold site of O is empty, 5.70 Å from the Ge. A 2-fold site of O is empty, 3.06 Å from the Ge. A 4-fold site of Ge is empty, 1.33 Å from the Ge. Of the host's other atoms, these have drawn together: Ge–Ge from 3.16 to 2.56 Å. Its largest moments, in μB, are 0.50 on Ge and 0.18 on Ge.", "energy_eV": {"HSE06": 1133.511}, "of_which_Kumagai_Oba_correction_eV": 0.18}, {"method": "HSE06", "charge": 0, "stable_for_fermi_levels_eV": [2.75, 5.26], "net_spin_μB": 0, "structure": "A 2-fold site of O is empty. A 2-fold site of O is empty. The two empty sites are 3.19 Å apart. Of the host's other atoms, these have drawn together: Ge–Ge from 3.16 to 2.49 Å and Ge–Ge from 3.16 to 2.48 Å.", "energy_eV": {"HSE06": 1135.658}, "of_which_Kumagai_Oba_correction_eV": 0, "nearest_atoms": ["Ge 1.45 -0.16 -1.66", "Ge -0.30 1.90 0.25", "Ge -1.06 0.10 1.78", "Ge 2.21 -2.00 -0.16", "O 0.70 1.29 -1.04", "O -1.65 -1.43 1.18"], "next_state_found": {"method": "HSE06", "higher_by_eV": {"HSE06": 0.08}, "net_spin_μB": 0, "structure": "A 2-fold site of O is empty. A 2-fold site of O is empty. The two empty sites are 2.92 Å apart. Of the host's other atoms, these have drawn together: Ge–Ge from 3.16 to 2.54 Å and Ge–Ge from 3.16 to 2.55 Å."}}, {"method": "HSE06", "charge": -1, "stable_for_fermi_levels_eV": [5.26, 5.48], "net_spin_μB": 1, "structure": "A 2-fold site of O is empty. A 2-fold site of O is empty. The two empty sites are 2.81 Å apart. Its largest moments, in μB, are 0.24 on Ge, 0.20 on Ge and 0.20 on Ge.", "energy_eV": {"HSE06": 1140.919}, "of_which_Kumagai_Oba_correction_eV": 0.328, "nearest_atoms": ["Ge 1.72 -1.29 -1.66", "Ge -1.99 0.84 1.66", "Ge -0.34 -0.59 0.00"], "next_state_found": {"method": "HSE06", "higher_by_eV": {"HSE06": 0.09}, "net_spin_μB": 1, "structure": "A 2-fold site of O is empty. A 2-fold site of O is empty. The two empty sites are 2.79 Å apart. Its largest moments, in μB, are 0.26 on Ge, 0.18 on Ge and 0.17 on Ge."}}, {"method": "HSE06", "charge": -2, "stable_for_fermi_levels_eV": [5.48, 5.55], "net_spin_μB": 0, "structure": "A 2-fold site of O is empty. A 2-fold site of O is empty. The two empty sites are 2.81 Å apart.", "energy_eV": {"HSE06": 1146.401}, "of_which_Kumagai_Oba_correction_eV": 1.148, "nearest_atoms": ["Ge -0.26 -0.46 -0.02", "Ge -2.15 0.90 1.64", "Ge 1.83 -1.41 -1.67"], "next_state_found": {"method": "HSE06", "higher_by_eV": {"HSE06": 0.19}, "net_spin_μB": 0, "structure": "A 2-fold site of O is empty. A 2-fold site of O is empty. The two empty sites are 2.88 Å apart."}}], "search": {"charges_tried": [-4, -3, -2, -1, 0, 1, 2, 3, 4], "r2SCAN_relaxations_in_the_small_cell": 544, "r2SCAN_relaxations_in_the_main_cell": 74, "HSE06_relaxations": 29}, "host_crystal": {"lattice": "relaxed in r²SCAN", "primitive_cell_Å": ["4.9865 0.0000 0.0000", "-2.4932 4.3184 0.0000", "0.0000 0.0000 5.6772"], "atoms_Å": ["Ge 2.2495 0.0000 1.8924", "Ge -1.1247 1.9481 3.7848", "Ge 1.3685 2.3703 0.0000", "O -1.2737 3.0090 2.4028", "O 0.5242 1.7109 4.2952", "O 0.7495 3.9169 0.5104", "O 3.2427 0.4015 3.2744", "O 1.2196 1.3094 1.3820", "O 3.0174 2.6075 5.1668"], "static_permittivity_in_r2SCAN_xx_yy_zz": [5.9, 5.9, 6.0], "supercells": {"small": {"atoms": 72, "nearest_image_Å": 10.3}, "main": {"atoms": 126, "nearest_image_Å": 12.4, "matrix": [[0, 1, -2], [2, -1, 0], [-3, -2, 0]], "k_point": [0.23, 0.353, -0.208]}, "large": {"atoms": 270, "nearest_image_Å": 16}}}, "notes_on_the_results": {"notes_with_values_in_HSE06_unless_they_name_another_method": ["v_O–v_O(+4) moves, in r²SCAN, by +0.54 eV in the large cell, so its energy isn't converged with the size.", "v_O–v_O(+4) has a charge correction of 2.5 eV, so its energy is less sure.", "v_O–v_O(+4) fits a point charge poorly, so its correction may be off by 0.6 eV, by a rough estimate.", "v_O–v_O(+2) fits a point charge poorly, so its correction may be off by 0.2 eV, by a rough estimate.", "In HSE06 the host traps a hole by itself, 0.04 eV from the band's edge, so a further one that a defect holds no more than 0.05 eV deeper isn't counted."]}, "run_times": ["search of many r²SCAN relaxations, four at a time, in the small cell, 12 runs (70 to 71 atoms): 846 to 3,285 s each on 16 vCPUs (AMD EPYC, Intel Xeon).", "r²SCAN relaxation, in the main cell, 75 runs: 32 to 394 s each on 8 vCPUs (AMD EPYC, Intel Xeon).", "HSE06 band edges, in the primitive cell (9 atoms): 16 s on 32 vCPUs (AMD EPYC).", "r²SCAN band edges, in the primitive cell, 2 runs (9 atoms): 5 to 15 s each on 32 vCPUs (AMD EPYC).", "HSE06 relaxation, in the main cell, 30 runs: 5 to 16 s each on one H100.", "r²SCAN relaxation, in the large cell, 6 runs: 4 to 8 s each on one H100.", "PBE0 relaxation, in the main cell, 6 runs: 5 to 7 s each on one H100.", "PBE0 band edges, in the primitive cell (9 atoms): 15 s on 32 vCPUs (AMD EPYC).", "HSE06 band edges, in the primitive cell (9 atoms): 63 s on 16 vCPUs (Intel Xeon).", "PBE0 band edges, in the primitive cell (9 atoms): 44 s on 16 vCPUs (Intel Xeon)."]}